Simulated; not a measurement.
{"formula": "CuNi5Se8", "space_group": "F-43m", "property": "band gap", "method": {"name": "HSE06, without phonons or spin–orbit coupling", "program": "dft", "known_error": "In our tests HSE06 left no gap in two magnets that are measured to have one of about 1 eV or more."}, "notes": ["The calculation keeps the crystal's symmetry, so it could miss a gap that needs orbitals or charges to order, or atoms to pair.", "The remaining notes are on the crystal's structure and ground state.", "Without a U, r²SCAN can turn an insulating sulfide or selenide with moments into a metal, as r²SCAN did GaV₄S₈ in our tests, though most such metals had no gap in HSE06 either.", "r²SCAN can give a metal moments that are too large, or that the real one lacks, and can choose the wrong order."], "caution": "Some of these results are doubtful; see the notes after them.", "structure": {"cell": {"a": 10.019}, "sites": [["Cu", "4a", 0, 0, 0], ["Ni", "4c", 0.25, 0.25, 0.25], ["Ni", "16e", 0.625, 0.625, 0.625], ["Se", "16e", 0.3836, 0.3836, 0.3836], ["Se", "16e", 0.8646, 0.8646, 0.8646]], "relaxed_in": "r²SCAN", "starting_structure": "a calculated one from the Open Quantum Materials Database"}, "values": {"band_gap_eV": 0.0, "sizes_of_the_largest_moments_within_atomic_spheres_μB": {"Ni": 1.22, "Se": 0.14, "Cu": 0.14}}, "ground_state": {"method": "r²SCAN", "program": "dft", "energy_above_hull_meV_per_atom": 4, "band_gap_eV": 0.0, "magnetic_order": "ferrimagnetic"}, "notes_on_the_results": {"notes": ["It isn't counted as a half-metal in HSE06: the minority spin has a gap of 1.12 eV, but the Fermi level lies at or beyond its lower edge.", "HSE06's run for the gap ends with other moments than the ground state's: the net moment per formula unit goes from 1.54 to 1.09 μB."]}, "run_times": {"this_property": ["HSE06 single point with band energies, 2 runs (14 atoms, 4×4×4 k-mesh, bands at 2 k-points, spin-polarised): 4.1 to 12 min each on 16 vCPUs (AMD EPYC).", "PBEsol+U single point, 7 runs (14 atoms, 2×2×2 k-mesh, spin-polarised): 7 to 15 s each on 4 vCPUs (AMD EPYC), summing to 76 s.", "PBEsol+U search for the lowest filling of the orbitals (14 atoms, 2×2×2 k-mesh, spin-polarised, light settings): 25 s on 4 vCPUs (AMD EPYC).", "Together these used 4.5 vCPU-hours."]}}